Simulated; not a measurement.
{"formula": "Al0.746Rh0.254", "space_group": "Fm-3m", "property": "random alloy", "of": {"alloy": "Al1-xRhx", "x": 0.254}, "method": {"name": "r²SCAN on a special quasirandom cell of 63 atoms, at 0 K and without the entropy of mixing", "program": "The DFT code, and icet 4.0 for the arrangement", "known_error": "In our tests on six alloys of two metals, the mixing energy missed the measured or fitted one by 17 meV per atom on average, and by 48 in Cu–Au."}, "notes": ["Neither end member was found to have moments, and the cell was calculated without spin.", "The distances are means over each shared site's 12 nearest atoms.", "The formation energy is relative to fcc Al and fcc Rh.", "Our list of phases has no other structure of this formula, so none was compared."], "structure": {"cell": {"a": 3.888}, "sites": [[{"Al": 0.746, "Rh": 0.254}, "4a", 0, 0, 0]], "relaxed_in": "r²SCAN", "starting_structure": "one between the relaxed Al and Rh, both begun in the structure of Al, which is a measured one from the Crystallography Open Database"}, "values": {"mixing_energy_meV_per_atom": -513.3, "interaction_parameter_eV_per_shared_site": -2.709, "formation_energy_eV_per_atom": -0.513, "density_g_per_cm3": 5.23, "volume_Å3_per_atom": 14.69, "volume_above_vegards_law_percent": -4.2, "mean_nearest_neighbour_distances_Å": {"Al–Al": 2.81, "Al–Rh": 2.66, "Rh–Rh": 2.95}}, "ground_state": {"method": "r²SCAN", "program": "dft", "energy_above_hull_meV_per_atom": 198}, "notes_on_the_results": {"notes": ["Among measured and predicted phases the hull is of Rh2Al5 (P6_3/mmc) and Rh3Al16 (Ccce), and lies 711 meV per atom below the end members in this structure, from which the mixing energy is taken.", "The mixing energy takes the end members on the cell's own k-points, and would be −513.1 meV per atom with them on their usual meshes. In our tests on small cells of metals, the k-points left errors of up to 4 meV per atom in the mixing energy.", "The structure is the supercell's average, in Al's symmetry, and the atoms lie up to 0.42 Å from its sites. A learned potential took the relaxation's first steps, and DFT finished it."]}, "run_times": {"this_property": ["r²SCAN single point, 9 runs: from 1 s (1 atom, 8×8×8 k-mesh, spin-polarised) to 30 s (1 atom, 7,560 k-points) on 4 vCPUs, summing to 76 s.", "r²SCAN single point (63 atoms, 120 k-points): 4.8 min on 16 vCPUs (AMD EPYC).", "r²SCAN relaxation, 7 runs (1 atom): from 3 s (18×18×18 k-mesh, 3 steps) to 22 s (11×11×11 k-mesh, spin-polarised, 8 steps) on 4 vCPUs, summing to 60 s.", "r²SCAN relaxation (63 atoms, 48 k-points, 7 steps): 7.0 min on 16 vCPUs (AMD EPYC).", "r²SCAN single point with band energies, 2 runs (1 atom): 1 s (14×14×14 k-mesh, bands at 376 k-points) and 3 s (15×15×15 k-mesh, bands at 413 k-points) on 4 vCPUs.", "The learned potential PET-MAD, first guess at the structure, which DFT may not use (1 atom): 12 s on 4 vCPUs (AMD EPYC).", "The learned potential PET-MAD, relaxations of the shaken end members, with the choice of their supercell (63 atoms): 54 s on 4 vCPUs (AMD EPYC).", "icet and the learned potential PET-MAD, search for a special quasirandom structure, and its relaxation to start DFT from (63 atoms): 44 s on 4 vCPUs (AMD EPYC).", "Together these used 3.4 vCPU-hours.", "Its runs, timed or not, include those on its pure end members."]}}